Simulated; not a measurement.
{"formula": "LaNi2Pt3", "space_group": "P6/mmm", "property": "electric field gradients and quadrupole couplings", "method": {"name": "r²SCAN", "program": "our DFT code", "known_error": "These runs use our DFT code's usual PAW data, as the ground state did."}, "notes": ["The gradients are for atoms at rest. Vzz is the tensor's principal value of largest size. A coupling is the size of eQVzz/h, for the isotope's tabulated quadrupole moment Q (Stone, IAEA, INDC(NDS)-0833, 2021).", "Spin–orbit coupling is left out, which can move the gradients at and beside Pt. In our tests it moved some heavy elements' by next to nothing, and Bi's in Bi₂Se₃ by over half.", "We haven't compared a gradient at Pt with measurement, so the known error doesn't cover it.", "The gradients are those of the magnetic state, whose order, uneven filling of the orbitals or slight distortion can give a site a gradient or an asymmetry that the structure's symmetry forbids. Where it makes a site's atoms differ, the largest is given. An NQR line leaves out the hyperfine field of that order, which would split it."], "caution": "Some of these results are doubtful; see the notes after them.", "structure": {"cell": {"a": 5.365, "c": 4.05}, "sites": [["La", "1a", 0, 0, 0], ["Ni", "2c", "1/3", "2/3", 0], ["Pt", "3g", 0.5, 0, 0.5]], "relaxed_in": "r²SCAN", "starting_structure": "a calculated one from the Open Quantum Materials Database"}, "values": {"sites": {"La": {"Vzz_1e21_V_per_m2": 8.56, "asymmetry": 0.0, "isotope": "139La", "quadrupole_coupling_size_MHz": 42.6, "highest_NQR_line_MHz": 9.13}, "Ni": {"Vzz_1e21_V_per_m2": 1.52, "asymmetry": 0.0, "isotope": "61Ni", "quadrupole_coupling_size_MHz": 5.96, "highest_NQR_line_MHz": 2.98}, "Pt": {"Vzz_1e21_V_per_m2": -24.6, "asymmetry": 0.44, "Vzz_axis": "at right angles to c"}}}, "ground_state": {"method": "r²SCAN", "program": "our DFT code", "energy_above_hull_meV_per_atom": 0, "magnetic_order": "antiferromagnetic", "kind_of_order_is_decided_in_this_method": false}, "notes_on_the_results": {"notes": ["By Löwdin's projections in our DFT code, Pt's d orbitals hold 8.98 electrons, and dxy + dx²−y² − (dxz + dyz)/2 − dz² is +0.15, with z along the axis of Vzz. These counts move charge from anions to cations, so they compare only between sites with like neighbours, and to about 0.03 electron. A positive imbalance makes Vzz more positive, but uneven p orbitals, which aren't counted, often outweigh it.", "The gradient at Pt is what is left of large parts that cancel.", "The gradient at Ni is less sure than the known error says. In our repeats of gradients over 0.3 × 10²¹ V/m² that passed our other checks, our DFT code's and VASP's sizes differed by over a quarter at 17 of 48 sites of Ni, against 4% of the sites of most other elements.", "At La and Ni, a coarser mesh of k-points may change the gradient by up to a quarter, or by 0.04 × 10²¹ V/m² where it is small.", "The remaining notes are on the crystal's structure and ground state.", "The magnetic order is undecided, since the lowest states are too close to rank with confidence. DFT often gives a metal weak moments that the real one lacks, so this one's may not be real.", "We don't give the band gap with spin–orbit coupling, which is in doubt."]}, "run_times": {"this_property": ["Our DFT code, r²SCAN single point with electric field gradients (12 atoms, 1,152 k-points, spin-polarised): 1.9 min on 4 vCPUs (Intel Xeon).", "Our DFT code, r²SCAN single point with electric field gradients on a coarser k-mesh as a check (12 atoms, 486 k-points, spin-polarised): 2.8 min on 4 vCPUs (Intel Xeon).", "Our DFT code, r²SCAN single point (12 atoms, 486 k-points, spin-polarised): 23 s on 16 vCPUs (AMD EPYC).", "Together these used 25 vCPU-minutes."]}}